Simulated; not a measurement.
{"material": "amorphous Si₅₃Ca₂₃B₁₆Y₈ oxynitride with 39% N", "nominal_atomic_percent": {"B": 6.72, "Ca": 9.66, "N": 22.62, "O": 35.38, "Si": 22.26, "Y": 3.36}, "how_its_cells_were_made": "The learned potential PET-MAD-S 1.6 cooled 6 melts of about 100 atoms (starting temperature 4200 to 4400 K) at 120 K/ps, with its pressure corrected to DFT's, to 45% of their starting temperature, and then to 300 K in a few ps. VASP, in r²SCAN+rVV10 without spin, then relaxed each glass's atoms and volume at 0 K. Springs kept the hot anions from pairing. So fast a quench leaves more disorder than a real glass has, and the composition may really crystallise or unmix.", "caution": "Some of these results are doubtful; see the notes after them.", "cell": "Number 5 of 6. One cell's values scatter about the glass's.", "atoms_in_the_cell": {"B": 7, "Ca": 10, "N": 23, "O": 36, "Si": 22, "Y": 4}, "structure": {"method": "A learned potential's quench, last relaxed in r²SCAN+rVV10 by our DFT code.", "cubic_cell_side_angstrom": 10.852, "positions_angstrom": {"B": [[0.44, 3.91, 3.25], [5.09, 3.51, 2.95], [10.65, 7.71, 3.78], [3.08, 6.5, 1.79], [3.86, 3.57, 9.63], [1.29, 8.37, 1.11], [10.29, 9.56, 7.65]], "Ca": [[10.55, 5.82, 5.85], [4.49, 0.48, 0.17], [1.83, 8.39, 6.58], [1.91, 1.71, 8.07], [7.02, 4.23, 0.01], [9.43, 9.89, 10.57], [6.27, 8.29, 10.22], [7.52, 0.45, 7.3], [3.28, 3.97, 6.11], [8.41, 4.82, 3.0]], "N": [[10.7, 1.04, 0.23], [4.44, 9.53, 9.19], [8.56, 1.0, 9.39], [2.94, 3.97, 8.62], [3.3, 9.75, 3.47], [8.66, 7.0, 6.77], [4.91, 2.11, 2.57], [9.94, 10.24, 6.59], [9.76, 7.59, 2.83], [6.78, 8.98, 7.73], [0.11, 1.99, 6.05], [4.29, 6.8, 2.64], [0.27, 7.68, 0.25], [2.32, 0.01, 10.31], [10.71, 8.92, 8.72], [5.83, 3.98, 6.77], [6.73, 0.26, 3.14], [0.94, 9.69, 1.69], [0.96, 0.31, 4.36], [2.56, 7.84, 1.45], [1.26, 6.55, 8.33], [5.92, 4.46, 2.28], [1.52, 3.2, 3.82]], "O": [[9.51, 6.55, 9.36], [4.3, 3.9, 4.01], [5.19, 10.83, 6.57], [8.55, 2.63, 6.85], [2.69, 5.29, 1.44], [7.64, 4.42, 4.97], [10.63, 2.39, 8.64], [9.33, 3.35, 10.73], [9.14, 0.68, 4.45], [2.22, 10.3, 7.65], [4.94, 6.25, 8.2], [2.9, 1.77, 5.66], [0.91, 4.09, 7.18], [6.06, 6.3, 0.36], [10.42, 4.7, 3.89], [6.75, 1.9, 0.55], [9.51, 5.58, 1.0], [2.1, 0.96, 1.96], [0.38, 3.79, 1.78], [6.09, 7.08, 6.01], [6.82, 1.87, 5.29], [5.91, 0.93, 9.14], [0.57, 7.72, 4.79], [7.57, 8.91, 4.97], [8.39, 8.08, 0.74], [0.69, 4.6, 10.09], [9.53, 4.66, 7.54], [4.11, 8.49, 6.86], [5.23, 3.98, 9.5], [7.3, 5.3, 8.75], [6.88, 6.74, 2.95], [5.24, 9.09, 1.62], [3.58, 2.72, 10.67], [7.14, 10.27, 0.16], [7.8, 2.46, 2.88], [3.72, 6.14, 5.8]], "Si": [[6.48, 1.65, 2.14], [2.87, 9.98, 9.07], [7.24, 3.33, 6.08], [0.13, 7.35, 9.34], [7.44, 8.1, 6.38], [3.91, 8.54, 2.37], [4.66, 6.98, 6.78], [9.81, 1.9, 9.99], [8.68, 5.97, 8.07], [9.7, 7.24, 1.16], [7.75, 1.26, 4.04], [5.79, 4.84, 8.21], [1.44, 1.94, 4.9], [10.43, 0.46, 5.42], [1.81, 10.46, 3.02], [1.21, 0.27, 0.67], [10.2, 3.13, 7.21], [5.72, 6.13, 1.9], [1.51, 4.88, 8.62], [10.5, 4.37, 0.43], [7.12, 0.79, 10.17], [5.19, 9.59, 7.63]], "Y": [[2.76, 3.21, 1.84], [7.41, 8.89, 2.77], [5.66, 5.52, 4.55], [4.62, 0.58, 4.6]]}}, "density": {"method": "The volume that VASP's r²SCAN+rVV10 gave after the learned potential's quench.", "known_error": "It was 4% from the measured density (root mean square) in 45 oxide glasses and dense films.", "g_per_cm3": 3.05}, "thermal_conductivity": {"method": "Calculated by the harmonic theory of Allen and Feldman, in r²SCAN+rVV10 without spin, by our plane-wave PAW DFT code. That relaxed the cell's atoms again at its volume, to 0.003 eV/Å, and found its force constants by perturbation theory, at 500 eV and Γ. They were interpolated to 4×4×4 wavevectors, with the long-ranged forces of the Born charges. A mode's diffusivity sums its couplings to the others by the heat flux, and we gave that sum's delta function a Gaussian's standard deviation of 1.4 meV, which is four spacings of the lower half of the modes. The modes have Bose–Einstein statistics, and the structure is frozen at every temperature. Anharmonicity, the long free paths of sound waves, any electrons' heat and a film's interfaces are left out.", "known_error": "It usually reads low, and it failed its check on films. For about 55 bulk oxide glasses at room temperature, it gave a median 0.8 of the measured value, and 0.65 to 1.1 for eight in ten. About a quarter of those were measured as diffusivities, which we multiplied by our own heat capacities. For 19 oxide and nitride films the median was 0.8 too, but that range was 0.5 to 1.6, and it predicted the changes between one laboratory's films no better than assuming none. In–Zn and In–Ga–Zn oxides read 0.45 to 0.75, and no oxide of Hf or Zr could be checked. Other temperatures are nearly unchecked, and the cold values can be much lower still, as Si₃N₄'s was at 100 K.", "at_300_k_w_per_m_k": 0.836, "along_x_y_and_z_at_300_k_w_per_m_k": [0.796, 0.866, 0.846], "by_temperature_w_per_m_k": {"100 K": 0.405, "150 K": 0.572, "200 K": 0.69, "250 K": 0.774, "300 K": 0.836, "400 K": 0.918, "500 K": 0.967, "600 K": 0.999}}, "dielectric_response": {"method": "Perturbation theory in r²SCAN+rVV10 by our DFT code, on a shifted 2×2×2 mesh, with the ions' part from the harmonic modes at Γ. One soft mode can dominate that part in a cell.", "known_error": "These weren't themselves checked against measurements. In 356 oxide cells both constants were a median 2% above those of a method in VASP, whose static constant erred by about 25% against measured oxides. That one was 1.6 to 1.8 times too high for five of nine films with much La or Zr, and only 0.4 to 0.6 of the four highest measured constants, those of Nb₂O₅, SrTa₂O₆, LaLuO₃ and a bismuth borate.", "electronic_dielectric_constant": 3.32, "static_dielectric_constant": 10.8, "mean_born_charges_e": {"B": 1.98, "Ca": 2.42, "N": -2.25, "O": -1.97, "Si": 3.17, "Y": 3.7}}, "notes_on_the_results": {"caution": ["In this cell, as last relaxed in r²SCAN+rVV10 by our DFT code, boron has only two neighbours within 2 Å at 2 of 7 sites. The learned potential's fast quench often leaves such atoms, which a real glass needn't have. In r²SCAN+rVV10, cells with them typically have a harmonic mode at 1,800 to 2,100 cm⁻¹, which cells without them lack."]}, "run_times": ["r²SCAN+rVV10 relaxation, perturbation theory with a field and Allen–Feldman sums in our DFT code (102 atoms): 412 s on 16 vCPUs (AMD EPYC)."]}